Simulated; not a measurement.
{"material": "amorphous SiO₂/largely crystalline HfO₂ with an oxide layer of B, at 3.6×10¹⁴ cations/cm²", "family": "thinner and thicker dipole layers between amorphous silica and largely crystalline hafnia", "design": {"dopant": "B", "codopant": null, "share": 50, "cations": 4}, "added_cations_1e14_per_cm2": {"B": 3.63}, "method": "Learned potentials made this structure. NEP89 quenched the two films, and PET-MAD relaxed them, and then, with every mass set to 25 u, melted the middle of the stack at 5000 K, held it at 3200 K for 4.5 ps, cooled it to 1400 K in 9 ps and then to 100 K, and relaxed it. r²SCAN at 500 eV (PAW, Γ point, dipole correction) then relaxed it for up to 12 steps, towards 0.12 eV/Å. Atoms tagged 0 stayed where the potentials put them, and those tagged 2 moved as one body. The undoped stacks' and crystalline oxides' values were calculated beforehand in the DFT code, with the same PAW files. A threshold shift is the vacuum step of a blank, which is the same stack with a layer of HfO₂, less this stack's. The blank's layer has as many cations as this one. What HSE06 adds to the blank is taken from a blank with eight. No cell was tested for whether bonds still join the silica to the hafnia.", "check_against_measurements": "At this dose the method failed its check. With La, Al and Y, mean shifts from the blank were 0.165 V off, where predicting no shift gives 0.166, though the three came out in the measured order. From the stack with no layer, which wasn't the check's zero, they were 0.05 V off. The measured values were interpolated or scaled from other doses, and the other elements and quantities are unchecked at this one. No measured shift was compared for B.", "limits": "There is no silicon channel, gate metal or fixed charge, and the layer was put at the interface by hand. The potentials have no explicit long-range electrostatics. PET-MAD's energies favour large dipoles more than r²SCAN's do, so it probably exaggerates differences between layers. The slab's free faces can set its gap. The melt's height is fixed by an assumed volume for each oxide, which the added thickness mostly repeats.", "note": "This is one small glass. Its step scatters from glass to glass by 0.6 to 1.2 V, depending on the layer, so only the mean of many is a prediction. A state's shares are as the DFT code divides it among the atoms, and another division would give other shares.", "zero_of_the_shifts": "The blank only adds HfO₂ to HfO₂, which should shift nothing, yet its vacuum step lies 0.21 ± 0.05 V from that of the stack with no layer, for an unknown cause. So the zero of these shifts is unsure by about that much, and those from the blank were mostly more negative than the measured ones. This layer's mean shift is negative from the blank and positive from the stack with no layer, so the calculation doesn't show which way it moves a threshold.", "threshold_shift_of_all_cells_V": {"mean": -0.098, "standard_error": 0.08, "cells": 127, "mean_from_the_stack_with_no_layer": 0.111}, "r2SCAN": {"vacuum_step_hafnia_less_silica_eV": -2.048, "slab_gap_eV": 3.255, "highest_filled_state_shares": {"O": 0.95, "Si": 0.04, "Hf": 0.0, "B": 0.01}, "lowest_empty_state_shares": {"O": 0.4, "Si": 0.01, "Hf": 0.59, "B": 0.0}, "threshold_shift_V": 0.86, "largest_force_left_eV_per_angstrom": 0.111, "dopants": {"B": {"effective_coordination_number": 3.15, "oxygen_bond_angstrom": 1.394, "share_of_its_oxygens_on_Si": 0.58, "share_of_its_oxygens_on_Hf": 0.5}}, "Si_O_Si_bridges": 39, "oxygens_on_one_Si": 19, "O_O_bonds": 0}, "structure_from_the_learned_potentials": {"cell_angstrom": [10.5, 10.5, 28.0], "elements": "O O O O O O Si O O O O O Si Si O O Si O O Si O O Si Si O O O Si O Si Si O O O O O Si O O O Si O O Si Si Si O Si Si Si Si Si O O Si Si O O O O O Si O O Si O O O O O O O Hf O Hf Hf O Hf Hf Hf O Hf O O O O O O O Hf Hf O Hf Hf O O O O Hf O O O Hf O O O O Hf O O O O O Hf O O O Hf Hf Hf O Hf O O O Hf Hf O O O O O O O O O O Hf Hf O O O Hf O B B O B O O O B O O", "tags": "1101110100001111010000111111010101100110101000101111100111111001100000012111212122221221212121112122112121121112211121111222212211221222212111221111111111", "positions_angstrom": [[6.99, 8.209, 10.671], [6.244, 9.183, 12.972], [5.738, 10.232, 6.49], [8.173, 4.512, 13.593], [1.563, 2.498, 15.365], [6.67, 2.898, 11.818], [6.43, 6.566, 7.719], [10.15, 4.836, 11.692], [1.25, 0.537, 7.603], [0.655, 1.933, 5.483], [3.642, 8.702, 6.928], [6.142, 5.999, 9.24], [6.551, 1.946, 10.505], [3.572, 8.366, 10.517], [10.048, 1.35, 9.29], [7.691, 2.363, 9.423], [0.728, 7.141, 8.12], [5.117, 1.995, 9.807], [9.621, 7.134, 5.573], [8.644, 1.46, 8.458], [10.139, 5.967, 7.877], [3.02, 0.403, 5.81], [4.787, 8.47, 13.025], [9.517, 8.559, 13.079], [8.536, 8.028, 14.232], [6.81, 0.396, 10.996], [10.158, 7.348, 12.028], [9.728, 4.428, 13.262], [0.461, 9.756, 5.378], [7.156, 9.496, 11.642], [0.999, 1.764, 8.64], [4.51, 7.701, 11.654], [2.16, 6.698, 7.467], [0.627, 6.807, 9.782], [6.41, 5.859, 11.874], [4.944, 6.432, 7.004], [1.363, 0.512, 5.987], [8.514, 6.232, 10.229], [7.697, 10.188, 15.687], [7.773, 0.113, 8.232], [3.755, 1.031, 9.9], [8.379, 9.39, 6.061], [8.611, 4.143, 18.484], [7.14, 9.61, 7.118], [4.124, 10.233, 6.868], [3.674, 7.267, 7.639], [4.028, 2.22, 16.623], [10.28, 2.947, 6.468], [9.998, 6.184, 10.786], [7.67, 8.579, 15.508], [1.325, 7.752, 12.529], [6.944, 6.577, 10.539], [1.845, 3.961, 13.573], [0.056, 8.493, 7.524], [9.87, 8.713, 6.071], [3.559, 0.06, 14.554], [1.938, 6.441, 13.172], [2.078, 8.264, 11.227], [7.485, 5.451, 16.534], [5.275, 4.547, 15.167], [0.568, 8.886, 13.473], [9.252, 5.818, 6.521], [8.962, 2.128, 7.006], [3.823, 9.927, 10.46], [7.395, 3.015, 18.69], [9.746, 4.379, 5.877], [3.961, 7.389, 9.234], [6.796, 8.162, 7.782], [7.65, 5.815, 6.926], [4.055, 0.388, 8.361], [0.745, 3.134, 7.783], [2.265, 1.776, 9.618], [5.358, 6.667, 21.092], [3.654, 1.614, 13.985], [5.606, 0.821, 17.028], [9.261, 5.931, 17.225], [5.357, 2.783, 22.565], [7.285, 8.159, 18.579], [3.607, 4.079, 22.195], [1.349, 0.703, 16.872], [1.858, 2.784, 22.568], [7.109, 9.33, 22.193], [0.108, 0.3, 20.807], [7.107, 2.83, 20.611], [4.149, 6.977, 16.505], [5.36, 8.036, 22.563], [5.357, 10.476, 22.617], [2.235, 10.323, 15.384], [3.606, 2.829, 20.61], [5.634, 5.439, 17.153], [3.608, 9.33, 22.193], [6.595, 9.908, 18.007], [7.105, 4.08, 22.195], [3.487, 3.591, 14.995], [0.431, 7.224, 16.848], [0.052, 5.442, 14.275], [3.608, 0.302, 20.804], [8.715, 9.573, 12.15], [8.856, 6.666, 21.093], [0.111, 8.08, 20.607], [9.009, 9.494, 18.882], [8.651, 1.797, 19.074], [0.108, 9.327, 22.194], [1.862, 2.221, 18.594], [3.609, 5.552, 20.806], [1.742, 9.974, 18.407], [5.926, 3.86, 18.48], [1.857, 6.666, 21.091], [0.528, 4.763, 17.575], [7.189, 2.054, 17.244], [3.578, 4.706, 17.604], [8.858, 8.035, 22.564], [8.857, 10.476, 22.622], [10.432, 3.126, 18.537], [2.308, 5.358, 15.289], [5.825, 6.771, 18.712], [0.108, 2.827, 20.613], [8.684, 0.346, 17.413], [0.365, 8.584, 18.458], [3.794, 2.948, 18.522], [10.118, 1.853, 17.075], [5.359, 1.416, 21.093], [3.609, 8.079, 20.608], [1.857, 5.225, 22.618], [5.357, 5.226, 22.62], [6.273, 4.339, 13.074], [1.858, 1.416, 21.095], [8.859, 2.785, 22.568], [6.189, 7.916, 15.796], [10.251, 2.922, 13.717], [8.854, 5.225, 22.621], [7.106, 5.552, 20.806], [1.804, 6.993, 18.974], [7.111, 8.08, 20.608], [1.857, 8.034, 22.562], [7.11, 0.304, 20.805], [1.858, 10.475, 22.621], [2.148, 6.168, 17.196], [0.107, 4.08, 22.197], [4.579, 7.373, 14.191], [5.062, 1.412, 18.916], [8.927, 6.81, 18.965], [8.86, 1.417, 21.096], [0.105, 5.552, 20.807], [3.881, 2.193, 12.682], [1.501, 5.396, 14.084], [4.835, 10.322, 15.504], [1.0, 3.031, 14.254], [4.33, 3.49, 13.002], [8.39, 7.898, 16.801], [10.34, 9.902, 16.751], [4.907, 7.492, 15.495], [3.626, 9.562, 13.291], [3.603, 1.534, 11.616]]}, "structure_after_r2SCAN": {"cell_angstrom": [10.5, 10.5, 28.0], "elements": "O O O O O O Si O O O O O Si Si O O Si O O Si O O Si Si O O O Si O Si Si O O O O O Si O O O Si O O Si Si Si O Si Si Si Si Si O O Si Si O O O O O Si O O Si O O O O O O O Hf O Hf Hf O Hf Hf Hf O Hf O O O O O O O Hf Hf O Hf Hf O O O O Hf O O O Hf O O O O Hf O O O O O Hf O O O Hf Hf Hf O Hf O O O Hf Hf O O O O O O O O O O Hf Hf O O O Hf O B B O B O O O B O O", "tags": "1101110100001111010000111111010101100110101000101111100111111001100000012111212122221221212121112122112121121112211121111222212211221222212111221111111111", "positions_angstrom": [[7.154, 8.215, 10.558], [6.515, 9.197, 12.866], [5.738, 10.232, 6.49], [8.435, 4.502, 13.559], [1.974, 2.564, 15.337], [6.794, 2.897, 11.788], [6.43, 6.566, 7.719], [10.401, 4.886, 11.747], [1.25, 0.537, 7.603], [0.655, 1.933, 5.483], [3.642, 8.702, 6.928], [6.142, 5.999, 9.24], [6.609, 1.973, 10.464], [3.688, 8.409, 10.498], [10.049, 1.338, 9.288], [7.717, 2.422, 9.371], [0.728, 7.141, 8.12], [5.17, 2.013, 9.774], [9.621, 7.134, 5.573], [8.644, 1.46, 8.458], [10.139, 5.967, 7.877], [3.02, 0.403, 5.81], [5.047, 8.527, 12.954], [9.724, 8.702, 12.942], [8.788, 8.203, 14.133], [6.911, 0.418, 10.904], [10.309, 7.379, 12.033], [10.004, 4.456, 13.314], [0.461, 9.756, 5.378], [7.346, 9.522, 11.497], [0.999, 1.764, 8.64], [4.67, 7.756, 11.611], [2.16, 6.698, 7.467], [0.686, 6.833, 9.768], [6.559, 5.923, 11.884], [4.944, 6.432, 7.004], [1.363, 0.512, 5.987], [8.617, 6.157, 10.272], [8.087, 10.349, 15.667], [7.773, 0.113, 8.232], [3.793, 1.068, 9.89], [8.379, 9.39, 6.061], [9.126, 4.278, 18.38], [7.14, 9.61, 7.118], [4.124, 10.233, 6.868], [3.674, 7.267, 7.639], [4.493, 2.296, 16.565], [10.28, 2.947, 6.468], [10.114, 6.19, 10.808], [8.039, 8.734, 15.466], [1.479, 7.81, 12.508], [7.046, 6.577, 10.495], [2.121, 4.067, 13.581], [0.056, 8.493, 7.524], [9.87, 8.713, 6.071], [3.998, 0.161, 14.511], [2.119, 6.555, 13.216], [2.207, 8.271, 11.189], [7.957, 5.592, 16.451], [5.665, 4.623, 15.099], [0.764, 9.037, 13.349], [9.252, 5.818, 6.521], [8.962, 2.128, 7.006], [3.925, 9.979, 10.483], [7.912, 3.15, 18.594], [9.746, 4.379, 5.877], [3.961, 7.389, 9.234], [6.796, 8.162, 7.782], [7.65, 5.815, 6.926], [4.055, 0.388, 8.361], [0.745, 3.134, 7.783], [2.274, 1.767, 9.618], [5.912, 6.819, 21.019], [4.058, 1.713, 13.954], [6.135, 0.92, 16.926], [9.76, 6.052, 17.11], [5.911, 2.935, 22.492], [7.802, 8.288, 18.516], [4.161, 4.231, 22.122], [1.849, 0.817, 16.852], [2.412, 2.936, 22.495], [7.663, 9.482, 22.12], [0.662, 0.453, 20.734], [7.661, 2.982, 20.538], [4.576, 7.107, 16.49], [5.914, 8.188, 22.49], [5.911, 10.628, 22.544], [2.719, 10.388, 15.396], [4.159, 2.981, 20.538], [6.125, 5.573, 17.088], [4.162, 9.482, 22.12], [7.074, 10.02, 17.969], [7.659, 4.232, 22.122], [3.85, 3.695, 14.964], [0.927, 7.359, 16.777], [0.311, 5.462, 14.378], [4.162, 0.454, 20.73], [8.922, 9.645, 11.948], [9.409, 6.818, 21.02], [0.665, 8.232, 20.534], [9.506, 9.635, 18.83], [9.166, 1.937, 19.003], [0.662, 9.479, 22.121], [2.382, 2.333, 18.556], [4.163, 5.704, 20.733], [2.24, 10.078, 18.374], [6.443, 3.997, 18.399], [2.411, 6.818, 21.018], [1.028, 4.903, 17.532], [7.7, 2.189, 17.164], [4.057, 4.801, 17.516], [9.412, 8.187, 22.491], [9.411, 10.628, 22.549], [10.957, 3.269, 18.472], [2.666, 5.458, 15.261], [6.348, 6.89, 18.649], [0.662, 2.979, 20.54], [9.194, 0.477, 17.358], [0.855, 8.699, 18.397], [4.321, 3.056, 18.443], [10.626, 1.977, 17.042], [5.913, 1.568, 21.02], [4.163, 8.231, 20.536], [2.411, 5.377, 22.545], [5.911, 5.378, 22.547], [6.53, 4.376, 13.042], [2.411, 1.568, 21.022], [9.413, 2.937, 22.495], [6.584, 8.035, 15.756], [10.565, 2.964, 13.786], [9.408, 5.378, 22.548], [7.66, 5.704, 20.732], [2.318, 7.132, 18.915], [7.665, 8.232, 20.535], [2.411, 8.186, 22.489], [7.664, 0.456, 20.732], [2.412, 10.627, 22.548], [2.644, 6.309, 17.143], [0.66, 4.232, 22.124], [4.916, 7.483, 14.176], [5.629, 1.557, 18.834], [9.479, 6.962, 18.865], [9.413, 1.569, 21.023], [0.659, 5.704, 20.734], [4.096, 2.314, 12.639], [1.773, 5.474, 14.115], [5.317, 10.438, 15.402], [1.336, 3.101, 14.261], [4.543, 3.622, 12.943], [8.844, 8.046, 16.704], [10.83, 10.027, 16.696], [5.301, 7.625, 15.458], [3.952, 9.67, 13.247], [3.683, 1.668, 11.606]]}, "run_times": ["melt and quench of 2 cells with the learned potential PET-MAD, 64 runs (154 atoms): 2,157 to 5,452 s each on 4 vCPUs (AMD EPYC, Intel Xeon).", "r²SCAN relaxation, 128 runs (154 atoms): 102 to 802 s each on 16 vCPUs (AMD EPYC, Intel Xeon).", "HSE06 single point, 4 runs (154 atoms): 323 to 417 s each on 16 vCPUs (AMD EPYC)."]}